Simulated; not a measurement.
{"formula": "MgIn2Se4", "space_group": "R-3m", "property": "shifts of the vibrations at Γ with pressure", "method": {"name": "harmonic modes at Γ, from force constants by displacements in r²SCAN+rVV10, in cells with 2% less and more volume, with the shape and atoms relaxed", "program": "The DFT code, with our own scripts for the modes and their slopes", "known_error": "In our tests on 14 insulators without moments, half of 62 measured slopes, all under 10 cm⁻¹ per GPa, were met within 0.4, and nine in ten within 1.1."}, "notes": ["A Grüneisen parameter is −d ln ν/d ln V, and a slope is that times the frequency over the bulk modulus, both at zero pressure and 0 K.", "Under 50 cm⁻¹ neither a Grüneisen parameter nor a slope counts as a value, since a small error in the forces can change them much.", "In our tests, two codes' Grüneisen parameters differed by up to 0.15 for lines above 170 cm⁻¹, and mostly by up to 0.4 for those from 90 to 150, and none under 90 was compared. For a line near 90 cm⁻¹ that pressure softens fast, they were −5.9 and −4.4.", "Polar modes are taken at their transverse frequencies."], "caution": "The crystal's structure or ground state is in some doubt; see the notes after the results.", "structure": {"cell": {"a": 4.067, "c": 39.796}, "sites": [["Mg", "3a", 0, 0, 0], ["In", "6c", 0, 0, 0.2366], ["Se", "6c", 0, 0, 0.1273], ["Se", "6c", 0, 0, 0.2994]], "relaxed_in": "r²SCAN+rVV10", "starting_structure": "a calculated one from the Materials Project"}, "values": {"highest_mode_slope_cm-1_per_GPa": 4.9, "highest_mode_gruneisen_parameter": 0.59, "least_gruneisen_parameter_of_modes_from_50_cm-1": 0.5, "modes": [{"frequency_cm-1": 27, "symmetry": "Eg", "allowed_in": "Raman", "gruneisen_parameter": null, "slope_cm-1_per_GPa": null, "kinetic_energy_and_motion": "In 62%, Se 38%"}, {"frequency_cm-1": 31, "symmetry": "Eu", "allowed_in": "infrared", "gruneisen_parameter": null, "slope_cm-1_per_GPa": null, "kinetic_energy_and_motion": "Se 68%, In 21%"}, {"frequency_cm-1": 76, "symmetry": "A1g", "allowed_in": "Raman", "gruneisen_parameter": 2.5, "slope_cm-1_per_GPa": 5.7, "kinetic_energy_and_motion": "Se 56%, In 44%"}, {"frequency_cm-1": 97, "symmetry": "Eg", "allowed_in": "Raman", "gruneisen_parameter": 0.7, "slope_cm-1_per_GPa": 2.2, "kinetic_energy_and_motion": "Se 99%"}, {"frequency_cm-1": 159, "symmetry": "A2u", "allowed_in": "infrared", "gruneisen_parameter": 0.5, "slope_cm-1_per_GPa": 2.6, "kinetic_energy_and_motion": "Se 89%"}, {"frequency_cm-1": 172, "symmetry": "Eu", "allowed_in": "infrared", "gruneisen_parameter": 0.81, "slope_cm-1_per_GPa": 4.2, "kinetic_energy_and_motion": "Se 61%, In 39%; stretches In–Se"}, {"frequency_cm-1": 173, "symmetry": "Eg", "allowed_in": "Raman", "gruneisen_parameter": 0.87, "slope_cm-1_per_GPa": 4.5, "kinetic_energy_and_motion": "Se 63%, In 37%; stretches In–Se"}, {"frequency_cm-1": 182, "symmetry": "A1g", "allowed_in": "Raman", "gruneisen_parameter": 0.76, "slope_cm-1_per_GPa": 4.2, "kinetic_energy_and_motion": "Se 85%, In 15%"}, {"frequency_cm-1": 239, "symmetry": "Eu", "allowed_in": "infrared", "gruneisen_parameter": 1.19, "slope_cm-1_per_GPa": 8.6, "kinetic_energy_and_motion": "Mg 85%, Se 15%"}, {"frequency_cm-1": 244, "symmetry": "A2u", "allowed_in": "infrared", "gruneisen_parameter": 0.51, "slope_cm-1_per_GPa": 3.8, "kinetic_energy_and_motion": "In 56%, Se 32%; stretches In–Se"}, {"frequency_cm-1": 271, "symmetry": "A2u", "allowed_in": "infrared", "gruneisen_parameter": 0.59, "slope_cm-1_per_GPa": 4.8, "kinetic_energy_and_motion": "Mg 76%, Se 24%"}, {"frequency_cm-1": 273, "symmetry": "A1g", "allowed_in": "Raman", "gruneisen_parameter": 0.59, "slope_cm-1_per_GPa": 4.9, "kinetic_energy_and_motion": "Se 59%, In 41%; stretches In–Se"}], "bulk_modulus_GPa": 33, "percent_change_of_axes_for_1_percent_of_volume": {"a": 0.24, "c": 0.53}}, "ground_state": {"method": "r²SCAN+rVV10", "program": "dft", "energy_above_hull_meV_per_atom": 0, "magnetic_order": "none"}, "notes_on_the_results": {"notes": ["A separate calculation of its harmonic spectrum, by frozen waves, found no imaginary mode at its own wavevectors.", "The remaining notes are on the crystal's structure and ground state.", "At its size, the gap in r²SCAN+rVV10 is typically 20 to 40% too narrow, by our tests, and can be under half the real one."]}, "run_times": {"this_property": ["r²SCAN+rVV10 relaxation in a fixed cell, 7 runs (7 atoms, 256 k-points): from 7 s (1 step) to 13 s (5 steps) on 16 vCPUs (AMD EPYC), summing to 71 s.", "r²SCAN+rVV10 finite-difference Γ-point phonons with their ground state, 4 runs (7 atoms): from 19 s (128 k-points) to 91 s (432 k-points) on 16 vCPUs, summing to 4.2 min.", "Together these used 87 vCPU-minutes."]}}